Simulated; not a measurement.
{"formula": "Cr2Ru5Ir", "space_group": "Amm2", "property": "Mössbauer parameters", "of": {"nucleus": "193Ir"}, "method": {"name": "r²SCAN", "program": "dft", "known_error": "These runs use the DFT code's usual PAW data, as the ground state did."}, "notes": ["The hyperfine field rests on the calculated magnetic order, leaves out its orbital and dipolar parts, which can be as large, and isn't given as a value. It has hardly been tested at this nucleus, and may be several times off.", "Spin–orbit coupling is left out, which can move the gradients at and beside Ir. In our tests it moved some heavy elements' by next to nothing, and Bi's in Bi₂Se₃ by over half.", "The gradients are those of the magnetic state, whose order, uneven filling of the orbitals or slight distortion can give a site a gradient or an asymmetry that the structure's symmetry forbids.", "The remaining notes are on the crystal's structure and ground state.", "r²SCAN puts the magnetic metals Cr, Fe and Co too low in energy beside many of their compounds, so one that has been made can seem unstable, most of all where that element is among its competing phases.", "r²SCAN can give a metal moments that are too large, or that the real one lacks, and can choose the wrong order."], "structure": {"cell": {"a": 4.272, "b": 5.395, "c": 9.356}, "sites": [["Cr", "2a", 0, 0, 0], ["Cr", "2b", 0.5, 0, 0.3337], ["Ru", "2a", 0, 0, 0.4998], ["Ru", "4d", 0, 0.247, 0.2512], ["Ru", "4e", 0.5, 0.2474, 0.0843], ["Ir", "2b", 0.5, 0, 0.8356]], "relaxed_in": "r²SCAN", "starting_structure": "a calculated one from the Open Quantum Materials Database"}, "values": {"sites": {"Ir": {"isomer_shift_mm_per_s": 1.3, "quadrupole_splitting_mm_per_s": -0.32, "Vzz_1e21_V_per_m2": -2.03, "asymmetry": 0.19, "Vzz_axis": "along c", "contact_hyperfine_field_T": null}}}, "ground_state": {"method": "r²SCAN", "program": "dft", "energy_above_hull_meV_per_atom": 30, "magnetic_order": "ferrimagnetic"}, "notes_on_the_results": {"notes": ["The parameters are for atoms at rest. Velocities are for the γ ray of 73 keV. The splitting has the sign of eQVzz, for the ground level's tabulated quadrupole moment Q of +751 mb (Stone, IAEA, INDC(NDS)-0833, 2021).", "At Ir, a coarser mesh of k-points changes the quadrupole splitting by 0.02 mm/s.", "At Ir the calculation gives a contact hyperfine field of −29.9 T, counted as positive along the crystal's net spin moment.", "By Löwdin's projections in the DFT code, Ir's d orbitals hold 7.85 electrons, and dxy + dx²−y² − (dxz + dyz)/2 − dz² is +0.01, with z along the axis of Vzz. These counts move charge from anions to cations, so they compare only between sites with like neighbours, and to about 0.03 electron. A positive imbalance makes Vzz more positive, but uneven p orbitals, which aren't counted, often outweigh it.", "The isomer shift is against Ir metal, from the density at the nucleus by a straight line that is fitted to the measured shifts of 7 sites. So few sites make the known error itself unsure, and five of them are complex ions, which we calculated in salts of our own choice."]}, "run_times": {"this_property": ["r²SCAN single point with electric field gradients (8 atoms, 3,510 k-points, spin-polarised): 3.9 min on 16 vCPUs (Intel Xeon).", "r²SCAN single point with electric field gradients on a coarser k-mesh as a check (8 atoms, 1,728 k-points, spin-polarised): 1.8 min on 16 vCPUs (Intel Xeon).", "r²SCAN single point (8 atoms, 864 k-points, spin-polarised): 55 s on 16 vCPUs (AMD EPYC).", "Together these used 1.8 vCPU-hours."]}}